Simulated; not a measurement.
{"material": "amorphous SiO₂/largely crystalline HfO₂ with an oxide layer of 50% B and 50% Dy", "family": "dipole layers between amorphous silica and largely crystalline hafnia", "design": {"dopant": "B", "codopant": "Dy", "share": 50}, "added_cations_1e14_per_cm2": {"B": 3.63, "Dy": 3.63}, "method": "Learned potentials made this structure. NEP89 quenched the two films, and PET-MAD relaxed them, and then, with every mass set to 25 u, melted the middle of the stack at 5000 K, held it at 3200 K for 4.5 ps, cooled it to 1400 K in 9 ps and then to 100 K, and relaxed it. r²SCAN in our DFT code at 500 eV (PAW, Γ point, dipole correction) then relaxed it for up to 12 steps, towards 0.12 eV/Å. Atoms tagged 0 stayed where the potentials put them, and those tagged 2 moved as one body. The undoped stacks' and crystalline oxides' values were calculated beforehand in our DFT code, with the same PAW files. A threshold shift is the vacuum step of a blank, which is the same stack with a layer of HfO₂, less this stack's. The learned potential is poor for open 4f shells, so it melted Y in place of Dy, and only the DFT relaxation tells the two apart. There Dy is trivalent, with its 4f electrons held in the core, so their levels are left out of the gap.", "check_against_measurements": "This method missed its check: for six elements, differences between mean shifts were 0.32 V off, where 0.25 was allowed and predicting no change gives 0.44. That supports a large change's direction, and not its size. The other quantities are unchecked. No measured shift was compared for B. Measured with Dy alone, in other stacks: about −0.25 V from a 1 nm cap, of which an unknown share reached the interface (Van Elshocht et al., Journal of Vacuum Science and Technology B 27, 209, 2009).", "limits": "There is no silicon channel, gate metal or fixed charge, and the layer was put at the interface by hand. The potentials have no explicit long-range electrostatics. PET-MAD's energies favour large dipoles more than r²SCAN's do, so it probably exaggerates differences between layers. The slab's free faces can set its gap. The melt's height is fixed by an assumed volume for each oxide, which the added thickness mostly repeats.", "note": "This is one small glass. Its step scatters from glass to glass by 0.6 to 1.2 V, depending on the layer, so only the mean of many is a prediction. A state's shares are as our DFT code divides it among the atoms, and another division would give other shares.", "caution": "Some of these results are doubtful; see the notes after them.", "zero_of_the_shifts": "The blank only adds HfO₂ to HfO₂, which should shift nothing, yet its vacuum step lies 0.26 ± 0.05 V from that of the stack with no layer, for an unknown cause. So the zero of these shifts is unsure by about that much, and those from the blank were mostly more negative than the measured ones.", "threshold_shift_of_all_cells_V": {"mean": -0.361, "standard_error": 0.077, "cells": 128, "mean_from_the_stack_with_no_layer": -0.097}, "r2SCAN": {"vacuum_step_hafnia_less_silica_eV": -2.264, "slab_gap_eV": 3.603, "highest_filled_state_shares": {"O": 0.94, "Si": 0.02, "Hf": 0.01, "B": 0.01, "Dy": 0.01}, "lowest_empty_state_shares": {"O": 0.46, "Si": 0.0, "Hf": 0.54, "B": 0.0, "Dy": 0.0}, "threshold_shift_V": 0.895, "largest_force_left_eV_per_angstrom": 0.106, "dopants": {"B": {"effective_coordination_number": 2.99, "oxygen_bond_angstrom": 1.377, "share_of_its_oxygens_on_Si": 0.3, "share_of_its_oxygens_on_Hf": 0.4}, "Dy": {"effective_coordination_number": 4.6, "oxygen_bond_angstrom": 2.214, "share_of_its_oxygens_on_Si": 0.41, "share_of_its_oxygens_on_Hf": 0.59}}, "Si_O_Si_bridges": 42, "oxygens_on_one_Si": 12, "O_O_bonds": 0}, "structure_from_the_learned_potentials": {"cell_angstrom": [10.5, 10.5, 29.0], "elements": "O O Si O O O O Si Si O O Si O O O Si O O Si Si Si O O Si O O O Si O O Si Si O O O O O Si Si O O O Si Si O O Si O O Si O O O O O O O O O Si O Si Si O O O O Si Si O O Si Hf O O O Hf Hf O O O Hf O Hf O Hf Hf O O Hf Hf O O O O Hf O O O O Hf Hf O Hf Hf O O O O O O O O O Hf Hf Hf Hf O O O O O Hf O O Hf O O O O Hf O O O Hf Hf O O O Hf O O O B B O Dy O O B O O Dy Dy B O O O Dy O O O O", "tags": "10001011101011000110110111110011001110110101000100010101111001010000100011221212111121222222212221121212211211221112122212211111111212221122122111111111111111111111", "positions_angstrom": [[9.556, 1.688, 11.252], [0.514, 7.755, 8.108], [7.578, 5.099, 6.146], [5.448, 2.96, 7.5], [0.371, 9.969, 10.767], [6.96, 9.418, 5.929], [9.54, 7.667, 11.89], [10.442, 2.154, 15.422], [2.602, 0.601, 9.494], [1.35, 4.02, 5.562], [1.605, 9.879, 13.186], [0.034, 3.964, 6.546], [1.259, 1.542, 9.555], [5.401, 6.544, 14.351], [3.249, 5.728, 5.792], [6.077, 6.374, 8.4], [7.47, 6.648, 5.572], [9.949, 6.127, 9.903], [10.367, 0.889, 10.102], [3.808, 7.034, 6.556], [8.221, 1.047, 12.0], [10.063, 3.627, 14.912], [5.039, 7.69, 5.727], [8.75, 0.073, 16.883], [1.121, 5.971, 12.059], [8.044, 9.207, 10.077], [7.127, 1.038, 10.778], [5.006, 5.02, 10.801], [6.71, 7.757, 7.833], [0.316, 5.029, 7.738], [6.784, 10.264, 9.81], [1.743, 9.615, 11.607], [4.504, 6.445, 7.93], [2.979, 3.756, 7.633], [8.627, 10.049, 12.491], [2.877, 0.132, 11.023], [9.205, 4.983, 12.136], [4.164, 3.02, 8.457], [10.022, 6.16, 11.526], [6.956, 8.076, 12.193], [4.05, 3.232, 5.309], [1.992, 6.118, 9.511], [5.555, 2.891, 5.894], [8.341, 8.698, 11.623], [9.461, 0.794, 8.74], [3.743, 1.508, 8.866], [9.966, 0.881, 7.21], [5.505, 9.485, 10.538], [0.534, 10.145, 6.898], [2.902, 4.169, 6.042], [2.411, 9.718, 8.637], [5.987, 6.064, 9.974], [6.595, 4.036, 5.382], [5.803, 4.373, 11.996], [0.008, 2.388, 6.934], [5.793, 10.33, 13.052], [4.438, 8.13, 12.865], [3.719, 5.849, 11.415], [2.198, 8.117, 11.245], [0.559, 6.25, 8.748], [9.084, 4.483, 5.98], [5.608, 9.023, 12.152], [1.488, 8.949, 7.552], [4.468, 3.88, 9.778], [8.576, 0.774, 6.4], [6.12, 1.372, 5.719], [6.996, 5.216, 7.681], [7.029, 0.372, 6.655], [2.321, 6.529, 11.042], [2.605, 8.134, 6.666], [6.599, 0.377, 8.279], [6.583, 7.89, 6.208], [0.872, 3.034, 18.569], [2.083, 9.425, 20.005], [6.445, 5.585, 23.683], [1.526, 0.337, 21.877], [4.041, 3.751, 19.516], [2.637, 9.084, 22.159], [8.507, 9.484, 15.684], [9.303, 3.835, 21.678], [7.303, 0.336, 17.587], [9.97, 8.038, 16.071], [5.122, 1.651, 19.318], [7.695, 3.737, 19.054], [4.003, 2.087, 23.647], [3.132, 2.341, 16.042], [0.05, 0.334, 23.264], [4.056, 0.338, 21.683], [9.251, 2.086, 23.638], [2.64, 2.087, 22.168], [7.887, 5.584, 22.155], [9.25, 5.59, 23.634], [6.446, 9.08, 23.683], [0.285, 1.312, 19.38], [1.194, 2.085, 23.691], [5.302, 0.331, 23.268], [4.053, 3.834, 21.684], [9.135, 1.45, 16.126], [1.206, 8.864, 16.007], [6.772, 3.832, 21.876], [1.583, 6.556, 18.643], [5.3, 7.332, 23.261], [1.084, 4.824, 19.392], [5.301, 3.833, 23.269], [7.889, 2.084, 22.161], [8.162, 5.48, 20.013], [5.804, 4.356, 19.149], [1.523, 3.835, 21.878], [5.277, 4.695, 15.937], [3.16, 0.295, 17.498], [9.3, 7.334, 21.672], [6.773, 0.333, 21.874], [9.504, 3.728, 18.069], [0.52, 1.175, 14.26], [3.457, 0.376, 19.412], [0.048, 3.835, 23.266], [6.635, 0.347, 19.455], [2.637, 5.586, 22.161], [1.193, 5.587, 23.685], [9.305, 0.338, 21.676], [10.008, 6.562, 14.825], [4.051, 7.332, 21.677], [6.446, 2.081, 23.687], [3.205, 9.104, 16.27], [7.764, 1.97, 20.008], [3.408, 5.776, 19.779], [10.498, 9.967, 19.8], [2.66, 2.17, 20.064], [2.989, 3.37, 17.832], [6.472, 7.267, 18.854], [2.725, 0.555, 14.944], [0.048, 7.334, 23.258], [8.18, 9.274, 20.011], [1.52, 7.335, 21.866], [4.003, 9.082, 23.633], [7.887, 9.083, 22.153], [4.694, 7.468, 19.459], [9.799, 9.858, 17.871], [6.771, 7.334, 21.866], [1.195, 9.081, 23.683], [8.472, 7.295, 19.278], [9.252, 9.085, 23.629], [4.001, 5.587, 23.639], [0.077, 7.791, 19.238], [1.63, 0.372, 14.133], [5.942, 5.52, 15.048], [1.076, 6.076, 16.841], [8.962, 4.971, 16.199], [7.121, 3.584, 17.02], [7.256, 5.196, 14.795], [4.344, 7.355, 14.006], [7.765, 1.892, 13.286], [3.184, 7.349, 14.756], [1.598, 5.653, 14.703], [7.6, 4.045, 12.968], [5.922, 3.514, 16.347], [3.36, 7.768, 17.958], [2.609, 3.747, 14.883], [8.833, 6.902, 17.366], [6.426, 0.278, 14.956], [5.039, 9.424, 15.727], [1.047, 2.243, 16.636], [5.039, 9.495, 19.616], [5.299, 2.322, 15.98]]}, "structure_after_r2SCAN": {"cell_angstrom": [10.5, 10.5, 29.0], "elements": "O O Si O O O O Si Si O O Si O O O Si O O Si Si Si O O Si O O O Si O O Si Si O O O O O Si Si O O O Si Si O O Si O O Si O O O O O O O O O Si O Si Si O O O O Si Si O O Si Hf O O O Hf Hf O O O Hf O Hf O Hf Hf O O Hf Hf O O O O Hf O O O O Hf Hf O Hf Hf O O O O O O O O O Hf Hf Hf Hf O O O O O Hf O O Hf O O O O Hf O O O Hf Hf O O O Hf O O O B B O Dy O O B O O Dy Dy B O O O Dy O O O O", "tags": "10001011101011000110110111110011001110110101000100010101111001010000100011221212111121222222212221121212211211221112122212211111111212221122122111111111111111111111", "positions_angstrom": [[9.566, 1.682, 11.257], [0.514, 7.755, 8.108], [7.578, 5.099, 6.146], [5.448, 2.96, 7.5], [0.33, 9.941, 10.678], [6.96, 9.418, 5.929], [9.432, 7.634, 11.884], [10.171, 2.254, 15.2], [2.6, 0.601, 9.493], [1.35, 4.02, 5.562], [1.398, 9.87, 13.114], [0.034, 3.964, 6.546], [1.263, 1.553, 9.566], [5.343, 6.819, 14.307], [3.249, 5.728, 5.792], [6.077, 6.374, 8.4], [7.47, 6.648, 5.572], [9.925, 6.164, 9.871], [10.364, 0.9, 10.084], [3.808, 7.034, 6.556], [8.219, 1.036, 11.974], [9.692, 3.668, 14.628], [5.039, 7.69, 5.727], [8.448, 0.22, 16.687], [1.064, 5.988, 12.037], [7.994, 9.172, 10.04], [7.143, 1.021, 10.746], [5.005, 5.021, 10.815], [6.71, 7.757, 7.833], [0.316, 5.029, 7.738], [6.768, 10.261, 9.778], [1.674, 9.594, 11.547], [4.504, 6.445, 7.93], [2.979, 3.756, 7.633], [8.621, 10.032, 12.445], [2.833, 0.116, 11.031], [9.164, 4.934, 12.016], [4.164, 3.02, 8.457], [9.962, 6.156, 11.482], [6.849, 8.158, 12.173], [4.05, 3.232, 5.309], [1.983, 6.08, 9.506], [5.555, 2.891, 5.894], [8.263, 8.692, 11.589], [9.461, 0.794, 8.74], [3.743, 1.508, 8.866], [9.966, 0.881, 7.21], [5.444, 9.524, 10.441], [0.534, 10.145, 6.898], [2.902, 4.169, 6.042], [2.411, 9.718, 8.637], [5.972, 6.07, 9.977], [6.595, 4.036, 5.382], [5.809, 4.402, 12.026], [0.008, 2.388, 6.934], [5.664, 10.454, 12.909], [4.308, 8.271, 12.752], [3.697, 5.847, 11.428], [2.13, 8.098, 11.211], [0.559, 6.25, 8.748], [9.084, 4.483, 5.98], [5.516, 9.118, 12.055], [1.488, 8.949, 7.552], [4.468, 3.878, 9.789], [8.576, 0.774, 6.4], [6.12, 1.372, 5.719], [6.996, 5.216, 7.681], [7.029, 0.372, 6.655], [2.298, 6.51, 11.026], [2.605, 8.134, 6.666], [6.599, 0.377, 8.279], [6.583, 7.89, 6.208], [0.696, 3.205, 18.322], [1.822, 9.582, 19.761], [6.165, 5.762, 23.421], [1.246, 0.514, 21.615], [3.813, 3.924, 19.257], [2.357, 9.261, 21.896], [8.162, 9.712, 15.426], [9.023, 4.012, 21.416], [7.005, 0.502, 17.373], [9.638, 8.264, 15.719], [4.838, 1.82, 19.114], [7.486, 3.909, 18.816], [3.723, 2.264, 23.385], [2.919, 2.527, 15.784], [-0.229, 0.51, 23.002], [3.776, 0.514, 21.421], [8.972, 2.263, 23.376], [2.36, 2.263, 21.905], [7.607, 5.761, 21.893], [8.97, 5.766, 23.372], [6.167, 9.257, 23.421], [0.078, 1.407, 19.026], [0.914, 2.262, 23.429], [5.022, 0.508, 23.006], [3.774, 4.011, 21.421], [8.925, 1.597, 16.026], [0.95, 8.865, 15.891], [6.493, 4.009, 21.614], [1.361, 6.674, 18.36], [5.02, 7.508, 22.999], [0.942, 4.962, 19.225], [5.021, 4.01, 23.006], [7.609, 2.26, 21.898], [7.902, 5.688, 19.737], [5.577, 4.491, 18.867], [1.244, 4.012, 21.615], [5.15, 4.861, 15.702], [2.894, 0.481, 17.266], [9.021, 7.51, 21.41], [6.493, 0.51, 21.611], [9.322, 3.901, 17.905], [0.237, 1.2, 14.097], [3.17, 0.55, 19.17], [-0.232, 4.011, 23.004], [6.345, 0.519, 19.235], [2.357, 5.763, 21.899], [0.913, 5.764, 23.423], [9.025, 0.515, 21.414], [9.886, 6.693, 14.629], [3.771, 7.509, 21.415], [6.166, 2.258, 23.425], [2.968, 9.29, 16.04], [7.491, 2.143, 19.759], [3.212, 5.954, 19.484], [10.244, 10.1, 19.526], [2.368, 2.358, 19.799], [2.786, 3.533, 17.568], [6.226, 7.468, 18.551], [2.476, 0.701, 14.751], [-0.232, 7.511, 22.996], [7.898, 9.445, 19.76], [1.24, 7.512, 21.604], [3.723, 9.259, 23.371], [7.607, 9.26, 21.891], [4.451, 7.646, 19.177], [9.472, 9.912, 17.621], [6.491, 7.511, 21.604], [0.915, 9.258, 23.421], [8.222, 7.492, 18.986], [8.972, 9.262, 23.366], [3.722, 5.764, 23.376], [-0.153, 7.905, 18.987], [1.376, 0.44, 13.974], [5.874, 5.73, 14.9], [0.871, 5.907, 16.656], [8.916, 5.131, 16.036], [6.958, 3.714, 16.8], [7.19, 5.414, 14.67], [4.254, 7.542, 13.913], [7.704, 1.866, 13.25], [3.061, 7.507, 14.623], [1.504, 5.869, 14.51], [7.628, 4.04, 13.0], [5.756, 3.679, 16.128], [3.092, 7.938, 17.709], [2.43, 3.916, 14.616], [8.636, 7.117, 17.072], [6.193, 0.502, 14.803], [4.8, 9.608, 15.568], [0.825, 2.466, 16.353], [4.757, 9.668, 19.377], [5.097, 2.499, 15.77]]}, "notes_on_the_results": {"known_limit": "Where our DFT code holds a lanthanide's 4f shell in the core, it uses pslibrary's PAW files with an added f projector. That projector was set by agreement with VASP, so a repeat in VASP isn't wholly independent. "}, "run_times": ["melt and quench of 2 cells with the learned potential PET-MAD, 64 runs (164 atoms): 2,063 to 5,415 s each on 4 vCPUs (AMD EPYC, Intel Xeon).", "r²SCAN relaxation in our DFT code, 128 runs (164 atoms): 121 to 945 s each on 16 vCPUs (AMD EPYC, Intel Xeon).", "HSE06 single point in our DFT code, 4 runs (164 atoms): 488 to 1,310 s each on 16 vCPUs (AMD EPYC, Intel Xeon)."]}